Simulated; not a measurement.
{"formula": "Li8P2S", "space_group": "Immm", "property": "relaxed structure and formation energy", "method": {"name": "r²SCAN", "program": "dft", "known_error": "On compounds other than oxides and halides in our tests, it missed measured formation enthalpies by 0.06 eV per atom and volumes by 1.6% on average. Its competing phases and elements may have used any of our builds. Put on one zero, their energies agreed within 0.13 meV per atom in nine of ten, but about one magnetic run in fifty ended in another state."}, "notes": ["A learned potential took the relaxation's first steps, and DFT finished it. No distortion of lower symmetry was looked for, except any that an order of spins or orbitals brings, so the crystal may be unstable against one.", "The hull is built from a list of measured and predicted phases of these elements, in the same method. Most of those were relaxed by a learned potential and then loosely by DFT, which in a few left the potential's cell as it was.", "A label such as Li1 counts that element's sites, in the structure's order.", "The formation energy is relative to bcc Li, black P (measured enthalpies usually start from red P or else from white P, which lies higher) and orthorhombic S₈.", "Our list of phases has no other structure of this formula, so none was compared.", "The gap in r²SCAN is typically 20 to 30% too narrow, by our tests."], "values": {"formation_energy_eV_per_atom": -0.946, "energy_above_hull_meV_per_atom": 47, "cohesive_energy_eV_per_atom": 2.98, "band_gap_eV": 1.81, "gap_is_direct": true, "least_direct_gap_eV": 1.81, "density_g_per_cm3": 1.62, "volume_Å3_per_atom": 13.94, "magnetic_order": "none", "dimensions_of_bonding": 3, "is_polar": false, "nearest_neighbours_Å": {"Li–S": 2.42, "Li–Li": 2.43, "Li–P": 2.53}, "neighbours": {"Li1": "2 P at 2.59 Å, 2 S at 2.62 Å and 7 Li (1 at 2.63, 4 at 2.83 and 2 at 2.91 Å) [LiP₂S₂ tetrahedron, angles 106 to 119°]", "Li2": "8 Li (2 at 2.43, 4 at 2.64 and 2 at 2.91 Å) and 4 P (2 at 2.68 and 2 at 2.89 Å)", "Li3": "1 S at 2.42 Å, 3 Li (1 at 2.43 and 2 at 2.64 Å) and 3 P (2 at 2.53 and 1 at 2.69 Å) [LiSP₃ tetrahedron, angles 101 to 116°]", "P": "12 Li at 2.53 to 2.89 Å [PLi₁₂ anticuboctahedron]", "S": "8 Li (4 at 2.42 and 4 at 2.62 Å) [SLi₈ cube]"}, "lowest_mixture_of_other_formulas": [{"formula": "Li3P", "space_group": "P6_3/mmc", "share_of_atoms": 0.727, "formation_energy_eV_per_atom": -0.799, "structure_is_from": "the Materials Project"}, {"formula": "Li2S", "space_group": "Fm-3m", "share_of_atoms": 0.273, "formation_energy_eV_per_atom": -1.511, "structure_is_from": "the Materials Project"}], "energy_above_that_mixture_meV_per_atom": 47}, "structure": {"cell": {"a": 4.19, "b": 5.758, "c": 12.715}, "sites": [["Li", "4g", 0, 0.272, 0], ["Li", "4i", 0, 0, 0.1931], ["Li", "8l", 0, 0.239, 0.3505], ["P", "4j", 0.5, 0, 0.3247], ["S", "2b", 0, 0.5, 0.5]], "relaxed_in": "r²SCAN", "before_relaxation": {"source": "a calculated one from the Alexandria database", "space_group": "Immm", "cell": {"a": 4.206, "b": 5.78, "c": 12.74}, "sites": [["Li", "4g", 0, 0.272, 0], ["Li", "4i", 0, 0, 0.1909], ["Li", "8l", 0, 0.2388, 0.3498], ["P", "4j", 0.5, 0, 0.3243], ["S", "2b", 0, 0.5, 0.5]]}}, "notes_on_the_results": {"notes": ["Through its 2 P and 2 S, Li1 shares edges with 6 Li, and corners with 24 Li (Li–P/S–Li 64 to 180°). Through its 4 P, Li2 shares faces with 2 Li, edges with 8 Li, and corners with 22 Li (Li–P–Li 64 to 171°). Through its 3 P and 1 S, Li3 shares a face with 1 Li, edges with 8 Li, and corners with 21 Li (Li–S/P–Li 99 to 180°).", "The relaxed crystal is itself among the listed phases, one from Alexandria.", "No moments survive from a start with parallel spins.", "The band gap is direct, at the zone-boundary point k = (0, 0, 1). Here k is in the reciprocal axes of the conventional cell."]}, "run_times": {"relaxation_and_ground_state": ["The learned potential PET-MAD, first guess at the structure, which DFT may not use (11 atoms): 14 s on 4 vCPUs (AMD EPYC).", "r²SCAN single point, 2 runs (11 atoms): 5 s (64 k-points, spin-polarised) and 5 s (243 k-points) on 4 vCPUs (Intel Xeon 6975P-C).", "r²SCAN relaxation (11 atoms, 64 k-points, 6 steps): 10 s on 4 vCPUs (Intel Xeon Platinum 8175M).", "r²SCAN single point with band energies, 2 runs (11 atoms, 64 k-points): 4 s (bands at 15 k-points) and 6 s (bands at 80 k-points) on 4 vCPUs.", "Together these used 2.9 vCPU-minutes."]}}